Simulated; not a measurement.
{"formula": "K2PbP4O12", "space_group": "I-4", "property": "orbital make-up of the electronic states", "method": {"name": "r²SCAN, with Löwdin's projections of the states", "program": "our DFT code", "known_error": "In our tests on 61 crystals, our DFT code and VASP agreed within 0.05 eV on a centre and 1 point on a share nine times in ten, but another choice of orbitals often changes a share by 10 to 60% of itself, and typically moves a centre by 0.1 eV, or by 0.3 for an early metal's d and 0.7 for a metal's p."}, "notes": ["Our DFT code projects the states on free atoms' orbitals, made orthogonal by Löwdin's method, and our own script averages over energy, so counts and shares are approximate.", "A shell's centre is the mean energy of the middle 80% of its filled states, over all its element's atoms, and its marks are the means around their 10% and 90% points. Its count includes its share of the bonds, so a formally empty shell has one too.", "Energies are from the valence-band top, and states are counted down to −12 eV, or −17 for K 3p and Pb 6s. A shell may have gaps between its marks, so its centre is a mean and needn't be a level. Weight in a distant band can pull a mark far out, and the centre too.", "The shares of the highest filled and the lowest empty state are means over any states that are degenerate with them. Those within 0.3 eV can differ, since a flatter band nearby can outweigh that state.", "The rest of the states lies in shells that aren't named, such as most elements' outer s, or in no orbital, as between the atoms. Most metals' empty p shells aren't projected on, so their neighbours' counts and shares take in part of that weight.", "These states are calculated without spin–orbit coupling, which would split Pb 6p.", "The remaining notes are on the crystal's structure and ground state.", "The gap in r²SCAN is typically 20 to 30% too narrow, by our tests.", "With spin–orbit coupling a gap in r²SCAN is usually too narrow, so it needn't be nearer the real one than the gap without."], "caution": "Some of these results are doubtful; see the notes after them.", "values": {"filled_shells": {"K 3p": {"electrons_per_atom": 6.0, "centre_eV": -11.39, "lower_mark_eV": -11.5, "upper_mark_eV": -11.3}, "Pb 6s": {"electrons_per_atom": 1.9, "centre_eV": -4.5, "lower_mark_eV": -7.3, "upper_mark_eV": -0.2}, "Pb 6p": {"electrons_per_atom": 0.8, "centre_eV": -4.1, "lower_mark_eV": -6.4, "upper_mark_eV": -1.4}, "P 3p": {"electrons_per_atom": 1.2, "centre_eV": -5.98, "lower_mark_eV": -10.3, "upper_mark_eV": -2.2}, "O 2p": {"electrons_per_atom": 5.0, "centre_eV": -3.19, "lower_mark_eV": -7.5, "upper_mark_eV": -1.1}}, "shares_within_0.3_eV_of_the_valence_band_top_percent": {"O 2p": 73, "Pb 6s": 22, "P 3p": 1, "the rest": 4}, "shares_within_0.3_eV_of_the_conduction_band_bottom_percent": {"Pb 6p": 55, "O 2p": 6, "P 3p": 3, "the rest": 35}, "shares_of_the_highest_filled_state_percent": {"O 2p": 72, "Pb 6s": 24, "P 3p": 1, "the rest": 3}, "shares_of_the_lowest_empty_state_percent": {"Pb 6p": 64, "O 2p": 5, "P 3p": 5, "the rest": 26}}, "structure": {"cell": {"a": 7.423, "c": 10.276}, "sites": [["K", "4e", 0, 0, 0.1729], ["Pb", "2c", 0, 0.5, 0.25], ["P", "8g", 0.1577, 0.2214, 0.5351], ["O", "8g", 0.0557, 0.8019, 0.562], ["O", "8g", 0.1105, 0.6959, 0.0381], ["O", "8g", 0.1919, 0.7578, 0.3348]], "relaxed_in": "r²SCAN", "starting_structure": "a calculated one from the Materials Cloud three-dimensional crystals database, as copied in the data set Massive Atomic Diversity"}, "ground_state": {"method": "r²SCAN", "program": "our DFT code", "energy_above_hull_meV_per_atom": 0, "magnetic_order": "none"}, "notes_on_the_results": {"notes": ["What a shell has below the lowest energy that is counted, as in the 2s bands of N, O and F, is left out, so its count can be short. That limit may run through a band here, so the marks and centres of P 3p may depend on it.", "The highest energy at which K 3p holds most of the states is −11.32 eV, and the next band begins 0.20 eV above that.", "The remaining notes are on the crystal's structure and ground state.", "Learned potentials relaxed some other structures of this formula and put them higher, and DFT didn't calculate them, so one may still be lower."]}, "run_times": {"this_property": ["Our DFT code, r²SCAN single point with density of states (19 atoms, 5×5×5 k-mesh, 11×11×11 k-mesh for the density of states): 54 s on 16 vCPUs (AMD EPYC)."]}}